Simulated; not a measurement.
{"formula": "MgMnPd6", "space_group": "P4/mmm", "property": "plasma frequency and Fermi velocity", "method": {"name": "r²SCAN", "program": "The DFT code and BoltzTraP2 26.3.1", "known_error": "In our tests on 28 metals, its plasma frequencies missed the measured ones by 13% in the median and were mostly too high, most of all in the magnets Fe and FeSn, at 1.7 and 2.6 times the measured."}, "notes": ["BoltzTraP2 interpolated the bands from 10008 irreducible k-points. The sums over the Fermi surface are at 300 K, without spin–orbit coupling. The plasma frequency is Drude's, unscreened. All electrons are taken to have one mean free path λ, which isn't calculated. Correlations that make electrons heavier are left out.", "These are the figures of the magnetic order that is given, and can change much with that order.", "The remaining notes are on the crystal's structure and ground state.", "r²SCAN can give a metal moments that are too large, or that the real one lacks, and can choose the wrong order."], "structure": {"cell": {"a": 3.914, "c": 7.843}, "sites": [["Mg", "1a", 0, 0, 0], ["Mn", "1b", 0, 0, 0.5], ["Pd", "1c", 0.5, 0.5, 0], ["Pd", "1d", 0.5, 0.5, 0.5], ["Pd", "4i", 0, 0.5, 0.253]], "relaxed_in": "r²SCAN", "starting_structure": "a calculated one from the Alexandria database"}, "values": {"plasma_frequency_eV": 4.45, "rms_fermi_velocity_1e5_m_per_s": 3.7, "resistivity_times_mean_free_path_1e-16_ohm_m2": 11.7, "lowest_plasma_frequency_eV": 3.98, "highest_plasma_frequency_eV": 4.67, "resistivity_times_mean_free_path_along_best_axis_1e-16_ohm_m2": 10.5, "resistivity_times_mean_free_path_along_worst_axis_1e-16_ohm_m2": 15.2}, "ground_state": {"method": "r²SCAN", "program": "dft", "energy_above_hull_meV_per_atom": 5, "magnetic_order": "antiferromagnetic"}, "notes_on_the_results": {"notes": ["The plasma frequency is 4.67 eV in the ab plane and 3.98 along c, with a root mean square of 4.45. On their own k-mesh, these sums have 0.83 states per eV and atom at the Fermi level.", "The resistivity times λ is 10.5 × 10⁻¹⁶ Ω m² in the ab plane and 15.2 along c, with a harmonic mean of 11.7."]}, "run_times": {"this_property": ["r²SCAN single point with band energies, 69 runs (16 atoms, 392 k-points, spin-polarised): from 29 s (bands at 44 k-points) to 3.5 min (bands at 294 k-points) on 16 vCPUs, summing to 83 min.", "BoltzTraP2, band interpolation and Boltzmann transport, 5 runs (16 atoms, 24 bands): from 8 s (44 irreducible k-points) to 29 s (1,377 irreducible k-points) on 4 vCPUs (AMD EPYC), summing to 75 s.", "BoltzTraP2, band interpolation and Boltzmann transport, 2 runs (16 atoms, 24 bands): 99 s (3,750 irreducible k-points) and 9.4 min (10,008 irreducible k-points) on 32 vCPUs (AMD EPYC).", "Together these used 28 vCPU-hours."]}}